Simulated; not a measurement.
{"formula": "BaAg(SeO4)2", "space_group": "P-1", "property": "electric field gradients and quadrupole couplings", "method": {"name": "r²SCAN", "program": "dft", "known_error": "In our tests on 74 crystals, none a known magnet or with a U, 83 quadrupole couplings lay typically 10% from the measured ones, but small ones can be far off, and in four salts with nearly degenerate d orbitals Fe's Mössbauer splittings were mostly 1.6 to 3 times too large."}, "notes": ["The gradients are for atoms at rest. Vzz is the tensor's principal value of largest size. A coupling is the size of eQVzz/h, for the isotope's tabulated quadrupole moment Q (Stone, IAEA, INDC(NDS)-0833, 2021). A site's number counts its element's sites in the structure's order.", "The gradients are those of the magnetic state, whose order, uneven filling of the orbitals or slight distortion can give a site a gradient or an asymmetry that the structure's symmetry forbids. Where it makes a site's atoms differ, the largest is given. An NQR line leaves out the hyperfine field of that order, which would split it.", "The remaining notes are on the crystal's structure and ground state.", "r²SCAN can choose the wrong magnetic order, or give one to a crystal that really has none."], "caution": "The crystal's structure or ground state is in some doubt; see the notes after the results.", "values": {"sites": {"Ag": {"Vzz_1e21_V_per_m2": -15.0, "asymmetry": 0.18}, "Ba": {"Vzz_1e21_V_per_m2": 4.01, "asymmetry": 0.79, "isotope": "137Ba", "quadrupole_coupling_size_MHz": 22.9, "highest_NQR_line_MHz": 12.6}, "Se": {"Vzz_1e21_V_per_m2": -2.91, "asymmetry": 0.77}, "O1": {"Vzz_1e21_V_per_m2": 16.8, "asymmetry": 0.49, "Vzz_axis": "towards a neighbouring Se", "isotope": "17O", "quadrupole_coupling_size_MHz": 10.4, "highest_NQR_line_MHz": 3.0}, "O2": {"Vzz_1e21_V_per_m2": 16.3, "asymmetry": 0.52, "Vzz_axis": "towards a neighbouring Se", "isotope": "17O", "quadrupole_coupling_size_MHz": 10.1, "highest_NQR_line_MHz": 2.9}, "O3": {"Vzz_1e21_V_per_m2": 16.4, "asymmetry": 0.06, "Vzz_axis": "towards a neighbouring Se", "isotope": "17O", "quadrupole_coupling_size_MHz": 10.1, "highest_NQR_line_MHz": 3.04}, "O4": {"Vzz_1e21_V_per_m2": 17.5, "asymmetry": 0.13, "Vzz_axis": "towards a neighbouring Se", "isotope": "17O", "quadrupole_coupling_size_MHz": 10.8, "highest_NQR_line_MHz": 3.23}}}, "structure": {"cell": {"a": 5.097, "b": 5.126, "c": 8.134, "alpha": 87.09, "beta": 72.43, "gamma": 61.32}, "sites": [["Ag", "1a", 0, 0, 0], ["Ba", "1g", 0, 0.5, 0.5], ["Se", "2i", 0.4825, 0.7684, 0.2409], ["O", "2i", 0.1607, 0.2617, 0.8198], ["O", "2i", 0.2298, 0.0632, 0.1695], ["O", "2i", 0.354, 0.8341, 0.4548], ["O", "2i", 0.4935, 0.4593, 0.1896]], "relaxed_in": "r²SCAN", "starting_structure": "a calculated one from the Alexandria database"}, "ground_state": {"method": "r²SCAN", "program": "dft", "energy_above_hull_meV_per_atom": 46, "magnetic_order": "antiferromagnetic", "kind_of_order_is_decided_in_this_method": false}, "notes_on_the_results": {"notes": ["By Löwdin's projections, O1's p orbital along the axis of Vzz holds 1.37 electrons, and the two across it 1.78 each on average; O3's p orbital along the axis of Vzz holds 1.37 electrons, and the two across it 1.78 each on average; O4's p orbital along the axis of Vzz holds 1.36 electrons, and the two across it 1.79 each on average. These counts move charge from anions to cations, so they compare only between sites with like neighbours, and to about 0.03 electron. In our tests such counts followed large changes of a gradient, but not always those of about 10%.", "The remaining notes are on the crystal's structure and ground state.", "The crystal's relaxation began in space group R-3 with 12 atoms in the primitive cell, and didn't keep that symmetry.", "The magnetic order is undecided, since the lowest states are too close to rank with confidence.", "Without a U, the gap in r²SCAN of a compound with moments on an open d shell can be several times too narrow."]}, "run_times": {"this_property": ["r²SCAN single point with electric field gradients (24 atoms, 120 k-points, spin-polarised): 42 s on 16 vCPUs (AMD EPYC).", "r²SCAN single point (24 atoms, 120 k-points, spin-polarised): 47 s on 16 vCPUs (AMD EPYC).", "Together these used 24 vCPU-minutes."]}}